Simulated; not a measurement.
{"formula": "KC6O3NH2Cl2", "space_group": "P-1", "property": "barrier to an ion's migration", "of": {"ion": "K", "charge": 1, "mechanism": "vacancy", "path": "the easiest"}, "method": {"name": "r²SCAN+rVV10 in a supercell, on paths from nudged elastic bands in the learned potential PET-MAD", "program": "The DFT code, with UPET 0.3.1 and ASE 3.30 for the paths", "known_error": "For vacancies of singly charged cations in eleven crystals in our tests, plain r²SCAN missed measured barriers by 0.1 eV on average, and at worst by 0.3 eV."}, "notes": ["The barrier is the least energy, above the lowest form of one isolated vacancy, at which the hops that were found join into an endless path. The energy to make the vacancy, its binding to other defects, and zero-point motion are left out.", "The supercell has 120 atoms and repeats every 9.7 Å, with the crystal's lattice held. The vacancy is made by removing K⁺, against a uniform background charge, so no polaron goes with it.", "The potential's own figures and the size corrections come from structures that the learned potential PET-MAD relaxed and DFT didn't. The potential was trained on r²SCAN, and has no notion of charge.", "Each energy has its own size correction, for the strain between the defect and its periodic copies, which the potential finds in a cell of 240 atoms.", "The search follows a limited number of forms and hops, and can miss a lower path.", "Fixed settings of the search for hops, unless a run says otherwise: BFGS relaxes the defect's forms to 0.015 eV/Å or for 150 steps, whichever comes first. Each hop is first relaxed halfway along, in up to 5 of the roomiest ways past the atoms in between. Only hops that may bear on a barrier, and a few more, get a band, by one of those ways. Another way gets one only if its middle lies below that band's top, so a lower way can be missed. A band starts with 5 to 9 images between its ends, and has springs of 1 eV/Å² and the improved tangent. FIRE moves it to 0.3 eV/Å or for 25 steps, and then, with its top image climbing and looser limits for the others, to 0.04 eV/Å or for 80 steps. A band that passes a resting place is split there. A top image that hasn't settled is then moved on its own, by BFGS. A hop is given up if its ends relax to other places, if over 0.12 eV/Å is left on its top image, or if an atom jumps over 2.2 Å between images. In a larger cell BFGS relaxes each form and saddle to 0.01 eV/Å or for 110 steps, with a saddle kept from moving along its unstable mode, or along its band if none is found. It counts as lost there if its fastest atom's distance to one of its 4 nearest neighbours changes by over 0.3 Å. Any band still running 120 minutes into the search is stopped, and so is any relaxation at 180 minutes.", "Fixed settings of the denser bands in PET-MAD: up to 12 hops that still have no saddle, and may decide the easiest path or the barrier that was asked for, get such bands from two starts, and keep the lower. Those have 7 to 35 images between their ends, whatever number the run has set, and springs of 5 eV/Å². FIRE moves them whole for up to 250 steps, and only then do their top images climb, by BFGS. They are given up 220 minutes into the search, and in this potential the search's other two limits on time are 180 minutes longer than usual.", "Fixed settings of DFT's correction of a hop: it takes up to 10 quasi-Newton steps, which start from the potential's force constants and move no atom over 0.2 Å. They end once the next is predicted to change the energy by under 0.02 eV, or 0.06 after the last that is allowed, and that change is added. A saddle whose first forces reach 0.15 eV/Å (rms) is also tested by a step off it, if any step is left.", "The remaining notes are on the crystal's structure and ground state.", "The gap in r²SCAN+rVV10 is typically 20 to 30% too narrow, by our tests."], "caution": "Some of these results are doubtful; see the notes after them.", "values": {"barrier_eV": 0.42, "path_crosses_the_crystal": "along b", "hops_calculated_in_DFT": [{"between": "two K sites", "length_Å": 3.56, "saddle_above_the_lowest_form_eV": 0.42}], "neighbours_of_the_moving_ion": {"at_the_limiting_saddle": "4 O at 2.45 to 2.71 Å and 2 N at 3.28 Å", "nearest_other_atom_there": "O at 3.40 Å", "nearest_O_there_had_they_not_moved": "2.07 to 2.36 Å", "nearest_O_when_it_is_on_its_lattice_site": "6 at 2.66 to 2.76 Å"}, "size_correction_in_the_barrier_eV": 0.0, "by_the_learned_potential_alone": {"barrier_eV": 0.52, "energies_along_the_limiting_hop_without_size_correction_eV": [0.0, 0.1, 0.33, 0.52, 0.35, 0.1, 0.0], "limiting_hop_bows_by_Å": 0.0}}, "structure": {"cell": {"a": 4.321, "b": 6.66, "c": 14.718, "alpha": 88.63, "beta": 81.11, "gamma": 77.17}, "sites": [["K", "2i", 0.1753, 0.2, 0.4474], ["C", "2i", 0.1415, 0.9765, 0.7765], ["C", "2i", 0.1683, 0.0343, 0.8629], ["C", "2i", 0.2543, 0.0741, 0.693], ["C", "2i", 0.3163, 0.1984, 0.8734], ["C", "2i", 0.4188, 0.2339, 0.7097], ["C", "2i", 0.4423, 0.2959, 0.7987], ["O", "2i", 0.2116, 0.0173, 0.6156], ["O", "2i", 0.2809, 0.5346, 0.3474], ["O", "2i", 0.4221, 0.7211, 0.4452], ["N", "2i", 0.4245, 0.6689, 0.364], ["H", "2i", 0.0773, 0.9535, 0.9222], ["H", "2i", 0.4357, 0.5819, 0.1937], ["Cl", "2i", -0.0301, 0.7699, 0.7631], ["Cl", "2i", 0.3469, 0.272, 0.9832]], "relaxed_in": "r²SCAN+rVV10", "starting_structure": "a measured one from the Crystallography Open Database"}, "ground_state": {"method": "r²SCAN+rVV10", "program": "dft", "energy_above_hull_meV_per_atom": 484, "magnetic_order": "none"}, "notes_on_the_results": {"notes": ["For the vacancy, DFT's energy is that of a structure which the potential relaxed and DFT didn't, since DFT's forces on it were already small. The path also needs 1 other kind of hop, with a lower saddle, which this calculation left to the potential.", "On the potential's vacancy and saddle, r²SCAN+rVV10 found forces of 0.13 eV/Å (rms). Relaxing the saddle in r²SCAN+rVV10 moved atoms by up to 0.08 Å. That took 1 step for the saddle.", "Of 5 candidate hops, the potential has a finished band for 4. With no correction for the cell's size, it has the limiting hop's top at 0.52 eV. The lowest hops that this calculation left to the potential are one of 4.19 Å, with its top at 0.30 eV; one of 4.32 Å along a, at 0.76 eV; one of 3.90 Å, at 0.88 eV. Those with no finished band include one of 5.73 Å, whose roughly relaxed middle lies at 1.83 eV.", "By the potential alone, on structures that it relaxed and with its size corrections, joining hops into one network in the ab plane takes 0.17 eV more than its own easiest path.", "No barrier is given for all three directions, since K's sites don't join up in all three directions by hops of up to 6.3 Å, the longest that the search follows.", "To the potential this lattice is squeezed, with a mean pressure of 0.8 GPa, which can shift its own values.", "In the supercell the potential has 0.52 eV for the saddle that limits its own easiest path, and on the same structures, with no atom moved, a second potential, PET-OMat, has 0.41 eV.", "The remaining notes are on the crystal's structure and ground state.", "Its volume ends 7% smaller than in the measured structure from which it began. The calculation leaves out thermal and zero-point expansion."]}, "run_times": {"this_property": ["The learned potential PET-MAD, relaxations and nudged elastic bands for a vacancy's hops, then single points of the smaller cell in PET-OMat (119 atoms, at least 4 paths, minima and saddles relaxed again with 239 atoms): 13 min on 16 vCPUs (AMD EPYC).", "The learned potential PET-MAD, finite-difference Hessian to precondition DFT's steps, 2 runs (119 atoms): 3.2 to 3.3 min each on 4 vCPUs (AMD EPYC).", "r²SCAN+rVV10 single point, 3 runs (119 atoms, 1 k-point, charged cell): 11 to 13 s each on 16 vCPUs (AMD EPYC), summing to 36 s.", "Together these used 4.1 vCPU-hours."]}}